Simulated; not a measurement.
{"formula": "Cs2Rb5Au3O2", "space_group": "I4/mmm", "property": "Bader charges", "method": {"name": "r²SCAN, with Bader's analysis of the density", "program": "our DFT code", "known_error": "In our tests on over 100 crystals, our DFT code's and VASP's mean charges of an element differed by 0.01 e in the median, and by about 0.3 e at most, in perchlorates, where our DFT code's match a calculation with all the electrons."}, "notes": ["A Bader charge is not an oxidation state: in a salt it's usually smaller, and in an alloy it also counts how the atoms share the space.", "Our own script averages the atoms' charges, and gives any maximum of the density on a bond between two like atoms of a non-metal or metalloid to those atoms.", "The values leave out spin–orbit coupling.", "The remaining notes are on the crystal's structure and ground state.", "In an intermetallic compound, boride, carbide or silicide of a transition metal, the gap in r²SCAN can be too wide as well as too narrow."], "structure": {"cell": {"a": 5.532, "c": 28.686}, "sites": [["Cs", "4e", 0, 0, 0.1918], ["Rb", "2a", 0, 0, 0], ["Rb", "8g", 0, 0.5, 0.094], ["Au", "2b", 0, 0, 0.5], ["Au", "4e", 0, 0, 0.3235], ["O", "4e", 0, 0, 0.0972]], "relaxed_in": "r²SCAN", "starting_structure": "a calculated one from the Alexandria database"}, "values": {"mean_charges_e": {"Cs": 0.76, "Rb": 0.78, "Au": -0.82, "O": -1.47}, "mean_basin_volumes_Å3": {"Cs": 42.1, "Rb": 28.8, "Au": 53.1, "O": 20.3}}, "ground_state": {"method": "r²SCAN", "program": "our DFT code", "energy_above_hull_meV_per_atom": 12, "magnetic_order": "none"}, "notes_on_the_results": {"notes": ["The basins leave out 2% of the cell, where the density is under 0.001 electrons per bohr³."]}, "run_times": {"this_property": ["Our DFT code, r²SCAN single point with Bader charges (12 atoms, 100 k-points): 21 s on 4 vCPUs (Intel Xeon)."]}}